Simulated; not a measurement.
{"formula": "Sr2Ir3PtGe4", "space_group": "P-4m2", "property": "Bader charges", "method": {"name": "r²SCAN, with Bader's analysis of the density", "program": "our DFT code", "known_error": "In our tests on over 100 crystals, our DFT code's and VASP's mean charges of an element differed by 0.01 e in the median, and by about 0.3 e at most, in perchlorates, where our DFT code's match a calculation with all the electrons."}, "notes": ["Sites are numbered by element in the order of the structure's list, and are given only where an element's atoms differ by 0.05 e or more.", "A Bader charge is not an oxidation state: in a salt it's usually smaller, and in an alloy it also counts how the atoms share the space.", "Our own script averages the atoms' charges, and gives any maximum of the density on a bond between two like atoms of a non-metal or metalloid to those atoms.", "Electrons between the atoms, as in an electride, count as an atom's unless the density has a maximum there.", "The values leave out spin–orbit coupling."], "structure": {"cell": {"a": 4.269, "c": 10.386}, "sites": [["Sr", "2g", 0, 0.5, 0.2542], ["Ir", "1a", 0, 0, 0], ["Ir", "2g", 0, 0.5, 0.6249], ["Pt", "1b", 0.5, 0.5, 0], ["Ge", "1c", 0.5, 0.5, 0.5], ["Ge", "1d", 0, 0, 0.5], ["Ge", "2g", 0, 0.5, 0.8669]], "relaxed_in": "r²SCAN", "starting_structure": "a calculated one from the Alexandria database"}, "values": {"mean_charges_e": {"Sr": 1.41, "Ir": -1.08, "Pt": -0.82, "Ge": 0.31}, "charges_of_unlike_sites_e": {"Ir1": -0.76, "Ir2": -1.25, "Ge1": 0.37, "Ge2": 0.37, "Ge3": 0.26}, "mean_basin_volumes_Å3": {"Sr": 16.9, "Ir": 23.6, "Pt": 22.1, "Ge": 15.6}}, "ground_state": {"method": "r²SCAN", "program": "our DFT code", "energy_above_hull_meV_per_atom": 78, "magnetic_order": "none"}, "run_times": {"this_property": ["Our DFT code, r²SCAN single point with Bader charges (10 atoms, 486 k-points): 72 s on 4 vCPUs (Intel Xeon)."]}}